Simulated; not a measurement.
{"property": "core-level binding energies and their shifts (XPS)", "surface": "bare β-Si₃N₄(10-10)", "species": "Hf(NMe2)4 (tetrakis(dimethylamido)hafnium), adsorbed whole. 2 of its N are each bonded to 1 Si of the surface; its Hf is bonded to 1 N of the surface. Within the slab 2 Si–N bonds opened and 1 Si–N bond formed.", "structure_from": "r²SCAN+rVV10 in our DFT code relaxed it, after a search with a learned potential. It's the lowest structure found in which the adsorbate stays whole, but the search also met a lower product of a reaction. In that functional it lies at -5.01 eV from the clean slab and the free adsorbate.", "slab": "The slab was cut from the bulk crystal, with six planes of Si. Its lowest layers are held at the bulk's places, and their cut bonds are capped with H. Its top was annealed with the learned potential PET-MAD-S 1.6, and r²SCAN+rVV10 then chose among several forms. Here its cell has 36 Si, 52 N, 36 H, Hf and 8 C in all, on 1.32 nm², which makes 0.76 of the added species per nm². This is the cleaved face, on which half of the threefold Si atoms have sunk towards a fourth N. It has states in the gap.", "definition": "A binding energy is the energy that takes one electron out of that atom's core shell, with the other electrons relaxed and the nuclei held, as in the main line of an X-ray photoelectron spectrum (XPS). It counts from the clean face's vacuum level, with the substrate's own lines held where they are on the clean face, as spectra are aligned in practice. A measured spectrum counts from the sample's Fermi level, and so lies several eV lower, so it's the distances between the lines here, the substrate's included, that compare with one. A shift is this line less the other, so that a positive one is a higher binding energy. Its initial-state part is the change in the depth of the shell's Kohn–Sham level without a hole, and its final-state part is the rest, which is negative where the hole is better screened. Satellites, multiplets and vibrations are left out.", "method": "Plane-wave PAW DFT in VASP 6.6.1, in r²SCAN, HSE06 and PBEsol, all on that one structure, with a cutoff of 450 eV, real-space projectors, Gaussian smearing of 0.05 eV, the Γ point, and the Coulomb kernel cut off across the vacuum. The PAW files are Si_GW, N_GW, H, Hf_sv_GW and C. Each energy is the difference of two self-consistent total energies, with and without the hole (ΔSCF). The hole is spherical and has no spin, and the rest of the core is frozen. The runs have no spin. The electron leaves the slab. Our own classical correction turns the thin slab, with a hole in every cell, into a thick solid with one hole. It treats the hole as a charge in a layered dielectric (after Komsa and Pasquarello, Phys. Rev. Lett. 110, 095505, 2013), whose permittivity is the slab's own answer to a field in r²SCAN. With a hole the bands' fillings are held, with few or no empty bands, so VASP's warnings of too few bands and of their order are expected. The energy is minimised until a step gains under 3 meV, or for at most 16 steps (twice, if those still gain over 30), in PBEsol from the ground state's orbitals, and then in each other functional from the last one's. That aims at the state which grows out of the ground state, though where the hole pulls an empty level down, electrons can drift into it. Charges are Bader's, from critic2, and count the hole's own. They're only a rough guide to a shift, since a hole makes its atom's basin swell, and the border between two atoms of one element moves easily. So a species' gain of Bader electrons overstates what the hole draws from the slab, most of all where its atom is bonded to the surface. A bond here is a distance within about 0.4 Å of the sum of two covalent radii.", "scale": "The calculation gives only differences, so each functional is made to match one measured line of each element, which no shift depends on: Hf 4f7/2 at 14.2 eV from the Fermi level in hafnium (as given by the X-Ray Data Booklet), with HSE06 made to match r²SCAN on HfCl4 gas instead; N 1s at 405.52 eV in NH3 gas (as given by Jana and Herbert, 2023); C 1s at 290.84 eV in CH4 gas (as given by Wang and Chong, 2025); Si 2p3/2 at 107.1 eV in SiH4 gas (our estimate from the 107.3 eV that Ozaki et al., 2016 give for Si 2p, which we take for the doublet's centre). ", "known_errors": "Our lab check was on OH, water and small molecules on oxides, half of them on TiO₂. r²SCAN missed 14 measured shifts between two lines of one element in one sample by 0.30 eV on average, or 11% of their mean size (HSE06 by 0.31 eV and PBEsol by 0.29 eV), and by 1.1 at most, and had the right sign in 14 of the 14 of 0.2 eV or more. It missed 4 distances between lines of unlike elements by 0.34 eV on average, or 0.16% (HSE06 by 0.26 eV and PBEsol by 0.53 eV), and by 0.5 at most. That met our own marks. It had no case like this one, with such a species on this sort of substrate, so these values' errors may be larger. A transition metal's own line in a compound is less sure: r²SCAN missed 6 measured shifts of Ti, Cr, Fe and Co between gases by 0.45 eV on average, or 18% (HSE06 by 0.30 eV). The scale of Hf is set in a metallic crystal, and carries over to other materials less well. On such scales r²SCAN's binding energies of gases were off from measurements by -0.1 to +0.1 eV for Sn, -1.2 to -0.3 eV for Ti, -1.1 to -0.3 eV for Cr, +0.3 to +0.4 eV for Fe and +0.2 to +0.9 eV for Co (at most 0.3%), and no other element was tested. A distance between such a line and another element's has that error too, and shifts between like compounds should be surer. On the molecules by which we chose the PAW files, r²SCAN's shifts differed on average from those of all-electron PySCF, whose whole core relaxes, by 0.04 eV for Hf (2%; 3 molecules; 0.25 eV in the final-state part alone), 0.04 eV for N (1%; 8 molecules; 0.02 eV in the final-state part alone), 0.05 eV for C (1%; 10 molecules; 0.03 eV in the final-state part alone) and 0.18 eV for Si (7%; 6 molecules; 0.11 eV in the final-state part alone). In tests on a few insulators and semiconductors, a line moved by 0.03 eV on average and 0.16 at most with the holes twice as far apart, at the same coverage (21 holes, in PBEsol); by 0.03 eV on average and 0.10 at most with a thicker slab (9 holes, in PBEsol); by 0.01 eV on average and 0.08 at most with a finer k-mesh (15 holes, in PBEsol); by 0.03 eV on average and 0.13 at most with a cutoff of 600 eV and exact projectors (9 holes, in r²SCAN). Between our thin slabs of one compound, the distance of the substrate's own lines from each other varies by up to about 0.4 eV (0.7 in SrTiO₃). No shift of a surface species from a free molecule was checked against measurements, and such a one also has the error of the face's vacuum level. The lines are for this coverage, and include the field of the species in the other cells. In three PBEsol tests outside metals, a quarter of the coverage moved a line by 0.14 to 0.37 eV, or 14 to 27% of the species' change to the vacuum level. A line also depends on its structure: bonds 0.02 Å shorter moved one molecule's Hf 4f by 0.22 eV.", "not_calculated": "The lines of 2 further sorts of atom in or beside the species.", "substrate": {"about": "Its own lines are of a hole on one atom near the clean slab's middle, which is only 2 Å under its outermost atoms, moved by their initial-state shifts to the mean of that element's atoms there.", "binding_energy_eV": {"Si 2p3/2": {"r²SCAN": 107.39, "HSE06": 107.44, "PBEsol": 107.27}, "N 1s": {"r²SCAN": 403.51, "HSE06": 403.59, "PBEsol": 403.66}}, "standard_deviation_of_those_atoms'_levels_in_r²SCAN_eV": {"Si": 0.34, "N": 0.62}, "electronic_permittivity_in_the_slab's_middle_in_r²SCAN": 4.0, "change_of_the_vacuum_level_from_the_clean_face's_in_r²SCAN_eV": -2.36}, "lines": [{"line": "Hf 4f7/2", "atom": "Hf1", "which_is": "Hf in Hf(NMe2)4, bonded to 4 N, and to N of the surface", "atoms_like_it_with_itself": 1, "bond_lengths_ang": {"N": [1.96, 2.04, 2.21, 2.25], "surface N": [2.57]}, "height_over_the_clean_face's_outermost_heavy_atom_ang": 2.8, "doubt": "Its energy was slow to settle, probably as electrons drifted into a level that the hole pulls down. So every functional's value may include some or all of that transfer, and a measured line may be split, or lie higher. ", "binding_energy_eV": {"r²SCAN": 22.68, "HSE06": 22.71, "PBEsol": 22.3}, "shifts": [{"from": "free Hf(NMe2)4's Hf bonded to 4 N", "eV": {"r²SCAN": 2.48, "HSE06": 2.53, "PBEsol": 2.38}, "initial-state_part_in_r²SCAN_eV": 3.5, "final-state_part_in_r²SCAN_eV": -1.02}], "in_r²SCAN": {"bader_charge_without_and_with_the_hole_e": [2.32, 2.28], "species'_gain_of_bader_electrons_with_the_hole": 0.21, "correction_for_the_hole's_images_already_included_eV": 2.5}}, {"line": "N 1s", "atom": "N2", "which_is": "N in Hf(NMe2)4, bonded to 2 C and Hf, and to Si of the surface", "atoms_like_it_with_itself": 2, "bond_lengths_ang": {"C": [1.48, 1.5], "Hf": [2.25], "surface Si": [1.85]}, "height_over_the_clean_face's_outermost_heavy_atom_ang": 2.2, "binding_energy_eV": {"r²SCAN": 406.03, "HSE06": 406.15, "PBEsol": 406.11}, "shifts": [{"from": "the substrate's own line", "eV": {"r²SCAN": 2.52, "HSE06": 2.57, "PBEsol": 2.45}, "initial-state_part_in_r²SCAN_eV": 2.29, "final-state_part_in_r²SCAN_eV": 0.23}, {"from": "free Hf(NMe2)4's N bonded to 2 C and Hf", "eV": {"r²SCAN": 3.07, "HSE06": 3.15, "PBEsol": 2.98}, "initial-state_part_in_r²SCAN_eV": 4.0, "final-state_part_in_r²SCAN_eV": -0.93}], "in_r²SCAN": {"bader_charge_without_and_with_the_hole_e": [-1.53, -1.33], "species'_gain_of_bader_electrons_with_the_hole": 0.17, "range_of_the_like_atoms'_initial-state_shifts_from_this_one_eV": [0.0, 0.08], "correction_for_the_hole's_images_already_included_eV": 2.38}}, {"line": "C 1s", "atom": "C3", "which_is": "C in Hf(NMe2)4, bonded to 3 H and N", "atoms_like_it_with_itself": 8, "bond_lengths_ang": {"H": [1.09, 1.1, 1.1], "N": [1.45]}, "height_over_the_clean_face's_outermost_heavy_atom_ang": 5.3, "binding_energy_eV": {"r²SCAN": 292.6, "HSE06": 292.64, "PBEsol": 292.53}, "shifts": [{"from": "free Hf(NMe2)4's C bonded to 3 H and N (the mean of 8 such atoms, at 290.92 eV in r²SCAN, which lie from 290.85 to 290.98)", "eV": {"r²SCAN": 1.68, "HSE06": 1.7, "PBEsol": 1.64}, "initial-state_part_in_r²SCAN_eV": 2.53, "final-state_part_in_r²SCAN_eV": -0.85}], "in_r²SCAN": {"bader_charge_without_and_with_the_hole_e": [0.47, -0.74], "species'_gain_of_bader_electrons_with_the_hole": 0.15, "range_of_the_like_atoms'_initial-state_shifts_from_this_one_eV": [-0.54, 0.47], "correction_for_the_hole's_images_already_included_eV": 2.74}}, {"line": "N 1s", "atom": "N4", "which_is": "N in Hf(NMe2)4, bonded to 2 C and Hf", "atoms_like_it_with_itself": 2, "bond_lengths_ang": {"C": [1.44, 1.45], "Hf": [1.96]}, "height_over_the_clean_face's_outermost_heavy_atom_ang": 3.1, "binding_energy_eV": {"r²SCAN": 404.52, "HSE06": 404.57, "PBEsol": 404.67}, "shifts": [{"from": "the substrate's own line", "eV": {"r²SCAN": 1.01, "HSE06": 0.98, "PBEsol": 1.01}, "initial-state_part_in_r²SCAN_eV": 0.88, "final-state_part_in_r²SCAN_eV": 0.13}, {"from": "free Hf(NMe2)4's N bonded to 2 C and Hf", "eV": {"r²SCAN": 1.56, "HSE06": 1.56, "PBEsol": 1.54}, "initial-state_part_in_r²SCAN_eV": 2.59, "final-state_part_in_r²SCAN_eV": -1.03}], "in_r²SCAN": {"bader_charge_without_and_with_the_hole_e": [-1.28, -1.18], "species'_gain_of_bader_electrons_with_the_hole": 0.14, "range_of_the_like_atoms'_initial-state_shifts_from_this_one_eV": [0.0, 0.29], "correction_for_the_hole's_images_already_included_eV": 2.48}}, {"line": "N 1s", "atom": "N5", "which_is": "surface N bonded to 3 Si, and to Hf of the species", "atoms_like_it_with_itself": 1, "bond_lengths_ang": {"Si": [1.74, 1.75, 1.92], "species Hf": [2.57]}, "height_over_the_clean_face's_outermost_heavy_atom_ang": 0.3, "binding_energy_eV": {"r²SCAN": 404.18, "HSE06": 404.32, "PBEsol": 404.27}, "shifts": [{"from": "the substrate's own line", "eV": {"r²SCAN": 0.67, "HSE06": 0.73, "PBEsol": 0.61}, "initial-state_part_in_r²SCAN_eV": 0.86, "final-state_part_in_r²SCAN_eV": -0.19}], "in_r²SCAN": {"bader_charge_without_and_with_the_hole_e": [-2.28, -1.71], "correction_for_the_hole's_images_already_included_eV": 2.21}}, {"line": "Si 2p3/2", "atom": "Si6", "which_is": "surface Si bonded to 3 N, and to N of the species", "atoms_like_it_with_itself": 2, "bond_lengths_ang": {"N": [1.67, 1.69, 1.75], "species N": [1.85]}, "height_over_the_clean_face's_outermost_heavy_atom_ang": 0.4, "binding_energy_eV": {"r²SCAN": 107.96, "HSE06": 108.05, "PBEsol": 107.81}, "shifts": [{"from": "the substrate's own line", "eV": {"r²SCAN": 0.57, "HSE06": 0.62, "PBEsol": 0.54}, "initial-state_part_in_r²SCAN_eV": 0.58, "final-state_part_in_r²SCAN_eV": -0.01}], "in_r²SCAN": {"bader_charge_without_and_with_the_hole_e": [3.07, 3.01], "correction_for_the_hole's_images_already_included_eV": 2.21}}, {"line": "N 1s", "atom": "N7", "which_is": "surface N bonded to 3 Si", "atoms_like_it_with_itself": 1, "bond_lengths_ang": {"Si": [1.74, 1.74, 1.76]}, "height_over_the_clean_face's_outermost_heavy_atom_ang": -2.0, "binding_energy_eV": {"r²SCAN": 403.0, "HSE06": 403.09, "PBEsol": 403.13}, "shifts": [{"from": "the substrate's own line", "eV": {"r²SCAN": -0.51, "HSE06": -0.5, "PBEsol": -0.53}, "initial-state_part_in_r²SCAN_eV": -0.36, "final-state_part_in_r²SCAN_eV": -0.15}], "in_r²SCAN": {"bader_charge_without_and_with_the_hole_e": [-2.31, -1.74], "correction_for_the_hole's_images_already_included_eV": 2.06}}, {"line": "N 1s", "atom": "N8", "which_is": "surface N bonded to 3 Si", "atoms_like_it_with_itself": 1, "bond_lengths_ang": {"Si": [1.75, 1.77, 1.77]}, "height_over_the_clean_face's_outermost_heavy_atom_ang": -2.0, "binding_energy_eV": {"r²SCAN": 403.29, "HSE06": 403.38, "PBEsol": 403.42}, "shifts": [{"from": "the substrate's own line", "eV": {"r²SCAN": -0.22, "HSE06": -0.2, "PBEsol": -0.24}, "initial-state_part_in_r²SCAN_eV": 0.02, "final-state_part_in_r²SCAN_eV": -0.24}], "in_r²SCAN": {"bader_charge_without_and_with_the_hole_e": [-2.31, -1.74], "correction_for_the_hole's_images_already_included_eV": 2.05}}, {"line": "N 1s", "atom": "N9", "which_is": "surface N bonded to 4 Si", "atoms_like_it_with_itself": 1, "bond_lengths_ang": {"Si": [1.82, 1.85, 1.87, 2.07]}, "height_over_the_clean_face's_outermost_heavy_atom_ang": -1.9, "binding_energy_eV": {"r²SCAN": 404.12, "HSE06": 404.22, "PBEsol": 404.21}, "shifts": [{"from": "the substrate's own line", "eV": {"r²SCAN": 0.6, "HSE06": 0.63, "PBEsol": 0.55}, "initial-state_part_in_r²SCAN_eV": 1.06, "final-state_part_in_r²SCAN_eV": -0.46}], "in_r²SCAN": {"bader_charge_without_and_with_the_hole_e": [-2.29, -1.75], "correction_for_the_hole's_images_already_included_eV": 2.07}}], "agreement_of_the_functionals": {"shifts_whose_sign_they_agree_on": 11, "shifts_whose_sign_they_disagree_on": 0, "their_mean_span": "0.08 eV, or 6% of the shifts' mean size"}, "clean_face's_top_atoms'_binding_energies_in_r²SCAN_eV": ["N bonded to 2 Si, 0.0 Å deep: 400.91", "Si bonded to 3 N, 0.1 Å deep: 108.28", "N bonded to 3 Si, 0.4 Å deep: 403.96", "Si bonded to 4 N, 0.7 Å deep: 106.92", "Si bonded to 4 N, 0.6 Å deep: 108.38", "N bonded to 4 Si, 1.9 Å deep: 404.13"], "structure": {"about": "In Å, with z along the outward normal. The atoms with lines are numbered, and the rest of the species and the slab's nearest atoms follow.", "cell_ang": [[11.558, 0.0, 0.0], [-1.572, 11.451, 0.0], [0.0, 0.0, 23.0]], "atoms": ["Hf1 0.00 0.00 0.00", "N2 -2.15 0.03 -0.65", "C3 -0.94 -1.62 2.53", "N4 1.16 1.56 0.27", "N5 -0.11 -0.20 -2.56", "Si6 -1.83 0.12 -2.46", "N7 1.81 -0.18 -4.83", "N8 6.20 -4.04 -4.82", "N9 3.86 -2.31 -4.74", "C -3.09 1.04 -0.11", "C -2.70 -1.31 -0.28", "H -4.10 0.84 -0.47", "H -3.08 0.98 0.98", "H -2.80 2.04 -0.43", "H -2.87 -1.34 0.80", "H -2.02 -2.12 -0.57", "H -3.64 -1.51 -0.81", "C 2.55 1.94 0.34", "C 0.25 2.66 0.05", "H 2.70 2.69 1.13", "H 3.18 1.08 0.57", "H 2.87 2.36 -0.62", "H -0.79 2.29 -0.10", "H 0.46 3.21 -0.87", "H 0.20 3.33 0.92", "C 0.10 0.43 3.07", "N -0.33 -0.42 1.97", "H 0.56 1.34 2.70", "H 0.81 -0.09 3.72", "H -0.76 0.71 3.70", "H -1.23 -2.33 1.76", "H -0.25 -2.12 3.21", "H -1.84 -1.37 3.11", "C 0.49 -3.34 -0.09", "N 0.73 -1.98 -0.63", "C 2.11 -1.52 -0.26", "H -0.52 -3.67 -0.32", "H 1.18 -4.05 -0.55", "H 0.65 -3.34 0.99", "H 2.39 -0.62 -0.82", "H 2.15 -1.35 0.82", "H 2.86 -2.26 -0.54", "N -2.77 -1.04 -3.21", "N -2.26 1.71 -2.86", "Si 1.69 -0.34 -6.56", "Si 3.03 -0.91 -3.82", "Si 0.47 -1.84 -2.46", "Si 6.07 -4.16 -6.56", "Si 0.84 0.89 -3.81", "Si 5.35 -2.87 -3.80", "Si 7.49 -4.76 -3.85", "Si 3.88 -2.25 -6.56", "Si 2.77 -3.51 -3.47", "N -0.47 3.85 -2.83", "N 1.68 1.86 -2.80", "N 2.06 -2.09 -2.96", "N 4.30 -4.01 -2.87", "N 3.94 -0.02 -2.82", "N 6.11 -1.84 -2.81", "N 6.46 -5.93 -2.86", "Si 4.84 -5.57 -3.01", "N 2.74 0.86 -7.24", "N 4.43 -3.83 -7.01", "N 7.11 -2.96 -7.24", "N 0.05 -0.01 -7.01", "N 6.61 -5.74 -7.01"]}, "run_times": ["the ground state of a slab in VASP, in PBEsol and then r²SCAN and then HSE06, with its answer to a field (133 atoms): 1,177 s on 16 vCPUs (AMD EPYC).", "a core hole of a slab in VASP, in PBEsol and then r²SCAN and then HSE06, 9 runs (133 atoms): 476 to 1,101 s each on 16 vCPUs (AMD EPYC, Intel Xeon)."]}